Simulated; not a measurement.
{"material": "amorphous Ga₀.₈Ta₀.₂O₁.₇ on monolayer WS₂", "family": "amorphous insulators on monolayer channels", "design": {"channel": "WS2", "host": "Ga", "guest": "Ta", "share": 0.2, "nitrogen": 0}, "what": "one cell of amorphous Ga₀.₈Ta₀.₂O₁.₇", "formula": "Ga35Ta9O75", "method": "Quenched from the melt with the learned potential PET-MAD, which also gave the vibrations, and relaxed with its cell in r²SCAN (our DFT code). The gap with vibrations is from one snapshot, so its difference from the gap at rest is noisy. A gap is at Γ. It passes over one filled level for every 20 anions, and up to as many empty ones that are spread over fewer than ten atoms. The optical permittivity is from r²SCAN in VASP.", "check_against_measurements": {"summary": "This method failed its check, against 20 barriers for holes by photoemission on MoS₂ and WS₂ of one or more layers. A change of insulator was 1.31 eV off (root mean square), where 0.5 was allowed and predicting no change gives 1.28. The values were 1.0 eV off, and the worst, one each of TiO₂ and ZnO, 2.5 eV. Three changes of channel on silica were 0.95 eV off, against 0.57. Six conduction edges by internal photoemission were from 0.4 eV too low to 1.4 eV too high. These figures are from before hydrogen was tethered to the anions in the melt. The channel's gap, which the barrier for electrons subtracts, is unchecked, as are the density, the permittivity and the bonds.", "properties": {}}, "caveats": ["By our own rule, a cell is partly crystallised if its cations' strongest Bragg peak is over half a perfect crystal's. Glassy ones have 0.15 to 0.4 of it, and some lie between.", "The hybrid's gaps of these glasses can miss those of real films by about 2 eV either way. Silica's is 9.9 eV against a measured 8.9 (Afanas'ev and Stesmans, 2000)."], "quench_ps": 15.0, "partly_crystallised": false, "density_g_cm3": 5.633, "optical_permittivity_zz": 3.5, "gap_ev": {"r2scan": 3.276, "hse06": 4.423, "dielectric_dependent_pbe0": 5.529, "dielectric_dependent_pbe0_with_vibrations": 5.396}, "cations": {"Ga": {"anions_around": 4.514, "median_bond_angstrom": 1.885}, "Ta": {"anions_around": 5.667, "median_bond_angstrom": 1.976}}, "largest_force_left_ev_angstrom": 0.024, "structure_from_learned_potential": {"lattice_angstrom": [[11.608, 0.0, 0.0], [0.0, 11.608, 0.0], [0.0, 0.0, 11.608]], "sites_fractional": [["O", 0.3397, 0.5158, 0.2224], ["O", 0.2465, 0.9314, 0.221], ["O", 0.9338, 0.6309, 0.0822], ["O", 0.5873, 0.5757, 0.8193], ["Ga", 0.5207, 0.6485, 0.947], ["O", 0.4783, 0.9186, 0.5548], ["Ga", 0.3291, 0.6422, 0.1221], ["O", 0.8356, 0.4332, 0.7577], ["Ga", 0.5892, 0.2608, 0.9577], ["O", 0.5054, 0.9225, 0.0304], ["O", 0.6779, 0.9756, 0.9141], ["O", 0.0504, 0.7613, 0.882], ["Ga", 0.9222, 0.1497, 0.627], ["O", 0.8171, 0.2721, 0.5742], ["Ga", 0.6771, 0.5291, 0.5506], ["O", 0.3725, 0.7177, 0.6251], ["Ga", 0.3547, 0.1998, 0.9938], ["Ga", 0.7445, 0.3037, 0.7137], ["Ga", 0.1653, 0.1778, 0.6442], ["Ga", 0.8758, 0.8459, 0.5952], ["Ta", 0.1645, 0.8837, 0.5373], ["O", 0.2659, 0.3015, 0.1117], ["Ta", 0.9252, 0.5685, 0.697], ["Ga", 0.3281, 0.5046, 0.382], ["O", 0.3982, 0.1081, 0.395], ["Ga", 0.3307, 0.8455, 0.8104], ["Ta", 0.0977, 0.3138, 0.4224], ["O", 0.5873, 0.443, 0.1887], ["Ga", 0.5212, 0.9993, 0.8881], ["O", 0.0962, 0.7467, 0.5095], ["O", 0.49, 0.1499, 0.9049], ["Ga", 0.7382, 0.8156, 0.3137], ["O", 0.2576, 0.0561, 0.5903], ["O", 0.0129, 0.9423, 0.6166], ["O", 0.6287, 0.722, 0.0343], ["O", 0.1169, 0.1118, 0.0889], ["Ga", 0.6604, 0.8804, 0.0495], ["Ga", 0.2727, 0.7943, 0.2984], ["O", 0.1772, 0.6778, 0.0768], ["O", 0.4208, 0.5591, 0.0273], ["O", 0.7536, 0.6741, 0.2433], ["O", 0.1705, 0.6702, 0.2994], ["Ga", 0.8149, 0.0314, 0.8604], ["Ga", 0.0912, 0.6045, 0.4356], ["O", 0.2353, 0.3682, 0.3647], ["O", 0.6694, 0.252, 0.3582], ["O", 0.0959, 0.9613, 0.4061], ["O", 0.282, 0.8658, 0.9691], ["O", 0.37, 0.0933, 0.1174], ["O", 0.8295, 0.5648, 0.565], ["O", 0.9485, 0.7267, 0.6691], ["Ga", 0.1137, 0.0178, 0.2264], ["Ta", 0.059, 0.6045, 0.173], ["O", 0.8384, 0.6278, 0.834], ["O", 0.8481, 0.0682, 0.4964], ["O", 0.4295, 0.9593, 0.7717], ["O", 0.4518, 0.3307, 0.0008], ["O", 0.7332, 0.514, 0.0144], ["O", 0.6121, 0.824, 0.4126], ["O", 0.6237, 0.3953, 0.6206], ["Ta", 0.4204, 0.0779, 0.5455], ["Ga", 0.4628, 0.6157, 0.7165], ["O", 0.4171, 0.7124, 0.8406], ["O", 0.2029, 0.8573, 0.7071], ["Ta", 0.4606, 0.752, 0.4981], ["O", 0.0978, 0.455, 0.1524], ["Ga", 0.3392, 0.1725, 0.2557], ["O", 0.7302, 0.87, 0.6384], ["O", 0.8232, 0.8159, 0.0204], ["O", 0.5668, 0.6401, 0.5818], ["O", 0.0446, 0.1595, 0.7494], ["O", 0.839, 0.4282, 0.219], ["O", 0.4105, 0.6544, 0.3855], ["O", 0.2123, 0.3193, 0.5963], ["O", 0.4448, 0.2948, 0.2546], ["O", 0.6573, 0.3411, 0.8409], ["Ga", 0.9372, 0.9863, 0.3936], ["Ga", 0.8904, 0.7676, 0.8853], ["Ga", 0.8185, 0.5437, 0.3168], ["Ga", 0.6412, 0.9317, 0.5333], ["O", 0.3853, 0.7757, 0.1836], ["O", 0.1816, 0.1652, 0.2841], ["Ga", 0.7303, 0.1772, 0.4801], ["Ga", 0.3616, 0.9256, 0.1009], ["O", 0.0119, 0.2924, 0.2862], ["Ga", 0.8972, 0.9537, 0.1105], ["O", 0.0803, 0.5208, 0.7023], ["Ga", 0.0542, 0.8868, 0.7718], ["O", 0.3764, 0.478, 0.6879], ["O", 0.4594, 0.4223, 0.4504], ["O", 0.9491, 0.0367, 0.2458], ["Ga", 0.1299, 0.8295, 0.0034], ["Ta", 0.1085, 0.2814, 0.1485], ["O", 0.042, 0.8805, 0.1249], ["Ga", 0.2171, 0.4725, 0.636], ["O", 0.0286, 0.2828, 0.0056], ["O", 0.8892, 0.9029, 0.7982], ["Ta", 0.5708, 0.3727, 0.3325], ["O", 0.0493, 0.185, 0.5252], ["O", 0.2299, 0.1842, 0.8953], ["O", 0.6085, 0.0866, 0.527], ["O", 0.6982, 0.2497, 0.0656], ["Ga", 0.4659, 0.3715, 0.6088], ["O", 0.6829, 0.4962, 0.3959], ["O", 0.304, 0.8459, 0.4474], ["O", 0.9689, 0.606, 0.3238], ["Ga", 0.7347, 0.3891, 0.116], ["O", 0.2331, 0.5564, 0.5014], ["Ga", 0.4169, 0.4143, 0.1264], ["Ga", 0.7212, 0.496, 0.8581], ["O", 0.1024, 0.9789, 0.894], ["O", 0.0347, 0.4501, 0.4741], ["O", 0.7417, 0.9197, 0.1881], ["Ta", 0.0781, 0.1377, 0.9265], ["O", 0.9068, 0.0622, 0.9868], ["O", 0.441, 0.2183, 0.6204], ["O", 0.8577, 0.8487, 0.422], ["O", 0.8079, 0.1457, 0.7497], ["Ga", 0.7734, 0.6581, 0.0822]]}, "structure_after_r2scan": {"lattice_angstrom": [[11.513, -0.091, -0.152], [-0.091, 11.56, 0.128], [-0.152, 0.128, 11.674]], "sites_fractional": [["O", 0.3494, 0.5184, 0.2269], ["O", 0.253, 0.9269, 0.2243], ["O", 0.9309, 0.6305, 0.0816], ["O", 0.5854, 0.5705, 0.8241], ["Ga", 0.5179, 0.6403, 0.9487], ["O", 0.4868, 0.9166, 0.5606], ["Ga", 0.3296, 0.6421, 0.1215], ["O", 0.8393, 0.4321, 0.7602], ["Ga", 0.5929, 0.2592, 0.9611], ["O", 0.5049, 0.9251, 0.0269], ["O", 0.6749, 0.972, 0.9065], ["O", 0.0484, 0.7579, 0.885], ["Ga", 0.9212, 0.1461, 0.6248], ["O", 0.8207, 0.2749, 0.5754], ["Ga", 0.6789, 0.5304, 0.5518], ["O", 0.3741, 0.7168, 0.6262], ["Ga", 0.3566, 0.2012, 0.9944], ["Ga", 0.7484, 0.3014, 0.7154], ["Ga", 0.1645, 0.1763, 0.6429], ["Ga", 0.88, 0.841, 0.5857], ["Ta", 0.1649, 0.8858, 0.5357], ["O", 0.2652, 0.3088, 0.1033], ["Ta", 0.9283, 0.5696, 0.7013], ["Ga", 0.3234, 0.5096, 0.3833], ["O", 0.3992, 0.1012, 0.403], ["Ga", 0.3284, 0.8445, 0.8113], ["Ta", 0.0928, 0.3171, 0.422], ["O", 0.5866, 0.4446, 0.1896], ["Ga", 0.5182, 0.0022, 0.8844], ["O", 0.0923, 0.7486, 0.5063], ["O", 0.4883, 0.1519, 0.9048], ["Ga", 0.7364, 0.8185, 0.3107], ["O", 0.2557, 0.0553, 0.5922], ["O", 0.0114, 0.9455, 0.6141], ["O", 0.6235, 0.7186, 0.0365], ["O", 0.1205, 0.1086, 0.0858], ["Ga", 0.6586, 0.8779, 0.0444], ["Ga", 0.2871, 0.7872, 0.3034], ["O", 0.1761, 0.6779, 0.0783], ["O", 0.4095, 0.5547, 0.0244], ["O", 0.7511, 0.6766, 0.2439], ["O", 0.1753, 0.666, 0.3], ["Ga", 0.8143, 0.0262, 0.8556], ["Ga", 0.0908, 0.6079, 0.4342], ["O", 0.2301, 0.3723, 0.3648], ["O", 0.6643, 0.2587, 0.3586], ["O", 0.0954, 0.967, 0.4056], ["O", 0.2821, 0.8664, 0.968], ["O", 0.3741, 0.0928, 0.119], ["O", 0.8331, 0.569, 0.5673], ["O", 0.9551, 0.7296, 0.6735], ["Ga", 0.1176, 0.0112, 0.2246], ["Ta", 0.0585, 0.603, 0.1732], ["O", 0.8366, 0.626, 0.833], ["O", 0.8422, 0.0711, 0.4887], ["O", 0.4231, 0.9642, 0.7667], ["O", 0.4584, 0.3298, 0.0064], ["O", 0.7303, 0.5115, 0.0169], ["O", 0.6118, 0.8322, 0.4082], ["O", 0.6261, 0.3946, 0.6218], ["Ta", 0.4214, 0.0748, 0.555], ["Ga", 0.4638, 0.6156, 0.7196], ["O", 0.419, 0.7136, 0.8407], ["O", 0.1994, 0.8526, 0.7072], ["Ta", 0.4646, 0.7562, 0.5041], ["O", 0.097, 0.4531, 0.1556], ["Ga", 0.3454, 0.161, 0.26], ["O", 0.7352, 0.8622, 0.6295], ["O", 0.8205, 0.8151, 0.0195], ["O", 0.5684, 0.6395, 0.5826], ["O", 0.044, 0.1609, 0.7469], ["O", 0.8392, 0.4312, 0.2261], ["O", 0.4009, 0.6701, 0.3855], ["O", 0.2101, 0.3202, 0.5951], ["O", 0.4391, 0.2936, 0.259], ["O", 0.6631, 0.3361, 0.8426], ["Ga", 0.9367, 0.9951, 0.3897], ["Ga", 0.8878, 0.765, 0.8888], ["Ga", 0.818, 0.5467, 0.3201], ["Ga", 0.6486, 0.9381, 0.5286], ["O", 0.3908, 0.7752, 0.1799], ["O", 0.187, 0.1618, 0.2769], ["Ga", 0.7284, 0.1852, 0.4806], ["Ga", 0.3639, 0.9244, 0.1011], ["O", 0.0125, 0.2851, 0.2837], ["Ga", 0.8966, 0.9535, 0.1084], ["O", 0.083, 0.5193, 0.7034], ["Ga", 0.0509, 0.8818, 0.7694], ["O", 0.3783, 0.4759, 0.6892], ["O", 0.4564, 0.4288, 0.4517], ["O", 0.9519, 0.0367, 0.24], ["Ga", 0.1285, 0.8314, 0.003], ["Ta", 0.1101, 0.2778, 0.1479], ["O", 0.0427, 0.8796, 0.1238], ["Ga", 0.2176, 0.472, 0.638], ["O", 0.029, 0.2798, 0.0034], ["O", 0.8874, 0.8999, 0.7988], ["Ta", 0.565, 0.3789, 0.3334], ["O", 0.0471, 0.1833, 0.5227], ["O", 0.2307, 0.1846, 0.895], ["O", 0.6098, 0.0916, 0.5346], ["O", 0.7007, 0.2467, 0.0732], ["Ga", 0.4659, 0.373, 0.6086], ["O", 0.6819, 0.5008, 0.3984], ["O", 0.304, 0.8536, 0.4517], ["O", 0.9686, 0.6124, 0.3207], ["Ga", 0.733, 0.3874, 0.1237], ["O", 0.2322, 0.5572, 0.5036], ["Ga", 0.4069, 0.411, 0.1257], ["Ga", 0.7246, 0.4926, 0.8607], ["O", 0.0995, 0.9775, 0.8917], ["O", 0.028, 0.4516, 0.4681], ["O", 0.741, 0.9203, 0.1825], ["Ta", 0.0775, 0.1368, 0.9248], ["O", 0.9059, 0.0613, 0.983], ["O", 0.4408, 0.2186, 0.6212], ["O", 0.8608, 0.8514, 0.4168], ["O", 0.8061, 0.1418, 0.7449], ["Ga", 0.7698, 0.6564, 0.0852]]}, "run_times": ["r²SCAN and HSE06 on the channel in our DFT code, 2 runs (3 to 12 atoms): 22 to 28 s each on 16 vCPUs (AMD EPYC, Intel Xeon).", "melt, quench and vibrations of the glass with PET-MAD, 6 runs (119 atoms): 1,304 to 4,100 s each on 4 vCPUs (AMD EPYC, Intel Xeon).", "r²SCAN relaxation of the glass in our DFT code, 6 runs (119 atoms): 457 to 924 s each on 16 vCPUs (AMD EPYC, Intel Xeon).", "levels of the glass in our DFT code, once with HSE06 and twice with dielectric-dependent PBE0, 6 runs (119 atoms): 410 to 1,255 s each on 16 vCPUs (AMD EPYC, Intel Xeon).", "melt and quench of the film with PET-MAD, 16 runs (136 atoms): 1,053 to 2,653 s each on 4 vCPUs (AMD EPYC, Intel Xeon).", "relaxation of the sheet on the film with PET-MAD and D3, 16 runs (172 atoms): 337 to 1,108 s each on 4 vCPUs (AMD EPYC, Intel Xeon).", "r²SCAN+rVV10 relaxation of the stack in our DFT code, 16 runs (172 atoms): 67 to 192 s each on 16 vCPUs (AMD EPYC, Intel Xeon)."]}